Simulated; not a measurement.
{"formula": "CoPd2Al3", "space_group": "P4/mmm", "property": "altermagnetism and spin splitting", "method": {"name": "r²SCAN", "program": "dft", "known_error": "Its classing of a given order agreed with a second analysis for all 137 antiferromagnets in our tests, so it is as sure as the calculated order and structure."}, "notes": ["In the calculated order, spins are parallel out to 8.45 Å, and opposed in 1/3 of the Co–Co pairs at 8.96 Å and in half at 9.45 Å. The real crystal's pattern can be another.", "The remaining notes are on the crystal's structure and ground state.", "r²SCAN puts the magnetic metals Cr, Fe and Co too low in energy beside many of their compounds, so one that has been made can seem unstable, most of all where that element is among its competing phases.", "r²SCAN can give a metal moments that are too large, or that the real one lacks, and can choose the wrong order."], "values": {"is_altermagnet": false, "largest_spin_moment_within_a_sphere_μB": 1.03}, "structure": {"cell": {"a": 2.988, "c": 8.959}, "sites": [["Co", "1a", 0, 0, 0], ["Pd", "2g", 0, 0, 0.3292], ["Al", "1d", 0.5, 0.5, 0.5], ["Al", "2h", 0.5, 0.5, 0.1497]], "relaxed_in": "r²SCAN", "starting_structure": "a calculated one from the Alexandria database"}, "ground_state": {"method": "r²SCAN", "program": "dft", "energy_above_hull_meV_per_atom": 40, "magnetic_order": "antiferromagnetic"}, "notes_on_the_results": {"notes": ["It isn't an altermagnet, since a translation takes one spin's atoms to the other's, which makes the two spins' bands the same at every k-point. None of the orders that were searched is one."]}}